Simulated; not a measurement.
{"formula": "BaPdIn", "space_group": "P2_13", "property": "relaxed structure and formation energy", "method": {"name": "r²SCAN", "program": "dft", "known_error": "On alloys and other crystals with few anions or none in our tests, it missed measured formation enthalpies by 0.05 eV per atom and volumes by 1.5% on average. Its competing phases and elements may have used any of our builds. Put on one zero, their energies agreed within 0.13 meV per atom in nine of ten, but about one magnetic run in fifty ended in another state."}, "notes": ["A learned potential took the relaxation's first steps, and DFT finished it. No distortion of lower symmetry was looked for, except any that an order of spins or orbitals brings, so the crystal may be unstable against one.", "The hull is built from a list of measured and predicted phases of these elements, in the same method. Most of those were relaxed by a learned potential and then loosely by DFT, which in a few left the potential's cell as it was.", "In our tests the cohesive energies of 22 transition metals missed by 0.4 eV per atom on average, and a compound carries its elements' errors in proportion.", "The states at the Fermi level are averaged over about 0.1 eV.", "The formation energy is relative to bcc Ba, fcc Pd (ferromagnetic in r²SCAN, unlike the real metal; the moments lower that metal by about 10 meV per Pd atom) and tetragonal In."], "values": {"formation_energy_eV_per_atom": -0.666, "energy_above_hull_meV_per_atom": 21, "cohesive_energy_eV_per_atom": 3.51, "band_gap_eV": 0.0, "states_at_fermi_level_per_eV_per_atom": 0.57, "unenhanced_sommerfeld_coefficient_mJ_per_K2_per_mol_of_atoms": 1.33, "density_g_per_cm3": 6.31, "volume_Å3_per_atom": 31.45, "magnetic_order": "none", "dimensions_of_bonding": 3, "is_polar": false, "nearest_neighbours_Å": {"Pd–In": 2.64, "Ba–Pd": 3.24}, "neighbours": {"Ba": "4 Pd (1 at 3.24 and 3 at 3.46 Å) and 7 In (3 at 3.74, 3 at 3.91 and 1 at 4.08 Å)", "Pd": "3 In at 2.64 Å and 4 Ba (1 at 3.24 and 3 at 3.46 Å)", "In": "3 Pd at 2.64 Å and 7 Ba (3 at 3.74, 3 at 3.91 and 1 at 4.08 Å)"}, "lowest_mixture_of_other_formulas": [{"formula": "Ba2Pd2In", "space_group": "C2/c", "share_of_atoms": 0.417, "formation_energy_eV_per_atom": -0.656, "structure_is_by_analogy": true}, {"formula": "BaPd2In", "space_group": "Pmmn", "share_of_atoms": 0.333, "formation_energy_eV_per_atom": -0.701, "structure_is_from": "OQMD"}, {"formula": "BaIn2", "space_group": "Imma", "share_of_atoms": 0.25, "formation_energy_eV_per_atom": -0.655, "structure_is_from": "the Materials Project"}], "energy_above_that_mixture_meV_per_atom": 5}, "structure": {"cell": {"a": 7.226}, "sites": [["Ba", "4a", 0.0808, 0.0808, 0.0808], ["Pd", "4a", 0.8219, 0.8219, 0.8219], ["In", "4a", 0.407, 0.407, 0.407]], "relaxed_in": "r²SCAN", "before_relaxation": {"source": "a calculated one from the Alexandria database", "space_group": "P2_13", "cell": {"a": 7.282}, "sites": [["Ba", "4a", 0.081, 0.081, 0.081], ["Pd", "4a", 0.8183, 0.8183, 0.8183], ["In", "4a", 0.408, 0.408, 0.408]]}}, "notes_on_the_results": {"notes": ["The crystal lies 21 meV per atom above another structure of this formula, one from Alexandria in space group C2/m. That structure has a formation energy of −0.687 eV per atom and 29.2 Å³ per atom, and is listed with 6 atoms in its primitive cell. On its own mesh of k-points, that structure's gap is zero in r²SCAN.", "No lower state came from starting with parallel spins."]}, "run_times": {"relaxation_and_ground_state": ["The learned potential PET-MAD, first guess at the structure, which DFT may not use (12 atoms): 15 s on 4 vCPUs (AMD EPYC).", "r²SCAN single point, 5 runs (12 atoms): from 11 s (5×5×5 k-mesh, light settings) to 23 s (5×5×5 k-mesh, spin-polarised, light settings) on 4 vCPUs (AMD EPYC), summing to 88 s.", "r²SCAN relaxation (12 atoms, 108 k-points, 5 steps): 12 s on 16 vCPUs (AMD EPYC).", "r²SCAN single point with band energies (12 atoms, 128 k-points, bands at 65 k-points): 14 s on 16 vCPUs (AMD EPYC).", "Together these used 14 vCPU-minutes."]}}